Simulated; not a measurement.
{"formula": "InGa2AlS6", "space_group": "C2/c", "property": "effective masses", "method": {"name": "r²SCAN without spin–orbit coupling or phonons, as the bare bands' conductivity masses, averaged over each edge's carriers at 300 K", "program": "The DFT code and BoltzTraP2 26.3.1", "known_error": "In our tests against HSE06 with spin–orbit coupling, r²SCAN's mean masses were 8% off for the electrons of 12 semiconductors and 13% off for the holes of nine, which were mostly too light."}, "notes": ["A carrier's mass is the harmonic mean over directions.", "The distance to the next band is the least at one k-point, among the states within 0.1 eV of the edge.", "The remaining notes are on the crystal's structure and ground state.", "The gap in r²SCAN is typically 20 to 30% too narrow, by our tests."], "values": {"electron_mass_mₑ": 0.24, "electron_masses_by_direction_mₑ": {"at 7° from a": 0.22, "along b": 0.24, "at 7° from the normal to the ab plane": 0.27}, "electron_density_of_states_mass_mₑ": 0.24, "effective_density_of_conduction_states_at_300_K_per_cm3": 3e+18, "conduction_bottom_at": "Γ", "distance_to_the_next_conduction_band_eV": 0.59, "hole_mass_mₑ": 1.3, "hole_masses_by_direction_mₑ": {"normal to the bc plane": 0.56, "along b": 2.8, "along c": 4.5}, "hole_density_of_states_mass_mₑ": 4.6, "effective_density_of_valence_states_at_300_K_per_cm3": 2.4e+20, "valence_top_at": "Γ", "distance_to_the_next_valence_band_eV": 0.0}, "structure": {"cell": {"a": 11.957, "b": 10.953, "c": 6.369, "beta": 102.04}, "sites": [["In", "4e", 0, 0.2326, 0.25], ["Ga", "8f", 0.192, 0.0935, 0.8027], ["Al", "4e", 0, 0.5976, 0.25], ["S", "8f", 0.1085, 0.4213, 0.1141], ["S", "8f", 0.1273, 0.2663, 0.6228], ["S", "8f", 0.1314, 0.0768, 0.1133]], "relaxed_in": "r²SCAN", "starting_structure": "a calculated one from the Alexandria database"}, "ground_state": {"method": "r²SCAN", "program": "dft", "energy_above_hull_meV_per_atom": 43, "magnetic_order": "none"}, "run_times": {"this_property": ["r²SCAN single point with band energies, 6 runs (20 atoms, 30 k-points): from 11 s (bands at 46 k-points) to 38 s (bands at 320 k-points) on 16 vCPUs (AMD EPYC), summing to 2.6 min.", "BoltzTraP2, band interpolation and Boltzmann transport (20 atoms, 4 bands, 815 irreducible k-points): 28 s on 4 vCPUs (AMD EPYC).", "Together these used 44 vCPU-minutes."]}}